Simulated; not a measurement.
{"formula": "CaSc5Al3", "space_group": "P6_3/mcm", "property": "relaxed structure and formation energy", "method": {"name": "r²SCAN", "program": "dft", "known_error": "On alloys and other crystals with few anions or none in our tests, it missed measured formation enthalpies by 0.05 eV per atom and volumes by 1.5% on average. Its competing phases and elements may have used any of our builds. Put on one zero, their energies agreed within 0.13 meV per atom in nine of ten, but about one magnetic run in fifty ended in another state."}, "notes": ["A learned potential took the relaxation's first steps, and DFT finished it. No distortion of lower symmetry was looked for, except any that an order of spins or orbitals brings, so the crystal may be unstable against one.", "The hull is built from a list of measured and predicted phases of these elements, in the same method. Most of those were relaxed by a learned potential and then loosely by DFT, which in a few left the potential's cell as it was.", "In our tests the cohesive energies of 22 transition metals missed by 0.4 eV per atom on average, and a compound carries its elements' errors in proportion.", "The states at the Fermi level are averaged over about 0.1 eV.", "A label such as Sc1 counts that element's sites, in the structure's order.", "The formation energy is relative to fcc Ca, hcp Sc (ferromagnetic in r²SCAN, unlike the real metal; the moments lower that metal by about 40 meV per Sc atom) and fcc Al.", "Our list of phases has no other structure of this formula, so none was compared."], "caution": "Some of these results are doubtful; see the notes after them.", "values": {"formation_energy_eV_per_atom": -0.298, "energy_above_hull_meV_per_atom": 59, "cohesive_energy_eV_per_atom": 3.96, "band_gap_eV": 0.0, "states_at_fermi_level_per_eV_per_atom": 0.73, "unenhanced_sommerfeld_coefficient_mJ_per_K2_per_mol_of_atoms": 1.73, "density_g_per_cm3": 2.86, "volume_Å3_per_atom": 22.31, "magnetic_order": "ferromagnetic", "kind_of_order_is_decided_in_this_method": false, "net_moment_μB_per_formula_unit": 1.55, "dimensions_of_bonding": 3, "is_polar": false, "nearest_neighbours_Å": {"Sc–Al": 2.79, "Ca–Ca": 3.14, "Sc–Sc": 3.14}, "neighbours": {"Ca": "2 Ca at 3.14 Å, 6 Sc at 3.27 Å and 6 Al at 3.32 Å", "Sc1": "8 Sc (2 at 3.14 and 6 at 3.26 Å) and 6 Al at 3.24 Å", "Sc2": "5 Al (1 at 2.79, 2 at 2.90 and 2 at 3.14 Å), 4 Sc at 3.26 Å and 2 Ca at 3.27 Å", "Al": "9 Sc at 2.79 to 3.24 Å and 2 Ca at 3.32 Å"}, "lowest_mixture_of_other_formulas": [{"formula": "Sc2Al", "space_group": "P6_3/mmc", "share_of_atoms": 0.667, "formation_energy_eV_per_atom": -0.376, "structure_is_from": "the Materials Project"}, {"formula": "ScAl", "space_group": "Pbam", "share_of_atoms": 0.222, "formation_energy_eV_per_atom": -0.479, "structure_is_from": "OQMD"}, {"formula": "Ca", "share_of_atoms": 0.111}], "energy_above_that_mixture_meV_per_atom": 59}, "structure": {"cell": {"a": 8.589, "c": 6.285}, "sites": [["Ca", "2b", 0, 0, 0], ["Sc", "4d", "1/3", "2/3", 0], ["Sc", "6g", 0.3337, 0, 0.25], ["Al", "6g", 0.6588, 0, 0.25]], "relaxed_in": "r²SCAN", "before_relaxation": {"source": "a calculated one from the Alexandria database", "space_group": "P6_3/mcm", "cell": {"a": 8.596, "c": 6.27}, "sites": [["Ca", "2b", 0, 0, 0], ["Sc", "4d", "1/3", "2/3", 0], ["Sc", "6g", 0.335, 0, 0.25], ["Al", "6g", 0.6598, 0, 0.25]]}}, "notes_on_the_results": {"notes": ["The magnetic order is undecided, since the lowest states are too close to rank with confidence. DFT often gives a metal weak moments that the real one lacks, so this one's may not be real."]}, "run_times": {"relaxation_and_ground_state": ["The learned potential PET-MAD, first guess at the structure, which DFT may not use (18 atoms): 11 s on 4 vCPUs (AMD EPYC).", "r²SCAN single point, 2 runs (18 atoms): 13 s (175 k-points, light settings) and 36 s (36 k-points, spin-polarised) on 4 vCPUs (AMD EPYC).", "r²SCAN single point, 12 runs (spin-polarised): from 11 s (18 atoms, 175 k-points, light settings) to 4.5 min (36 atoms, 144 k-points, light settings) on 16 vCPUs (AMD EPYC), summing to 13 min.", "r²SCAN relaxation, 3 runs (spin-polarised): from 24 s (18 atoms, 150 k-points, 5 steps) to 2.0 min (36 atoms, 144 k-points, 4 steps) on 16 vCPUs (AMD EPYC), summing to 4.0 min.", "r²SCAN single point, 6 runs (spin-polarised, light settings): from 43 s (18 atoms, 175 k-points) to 2.0 min (36 atoms, 126 k-points) on 16 vCPUs (AMD EPYC), summing to 8.2 min.", "r²SCAN single point with band energies (18 atoms, 288 k-points, bands at 78 k-points, spin-polarised): 40 s on 16 vCPUs (AMD EPYC).", "Together these used 7.0 vCPU-hours."]}}